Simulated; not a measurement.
{"formula": "BaSn2O3", "space_group": "C2/c", "property": "point defect", "of": {"defect": "In on Sn's site"}, "method": {"name": "r²SCAN supercell at one k-point, searched from several starting structures in PBEsol, relaxed in VASP, given its energies by single points in our DFT code, corrected for its size, and set against HSE06's band edges", "program": "VASP 6.6.1 for the supercells' structures, with our DFT code for their energies, our DFT code for the band edges and the permittivity, and pydefect 0.10.1 for the correction", "known_error": "Twenty donors' levels were 0.15 eV from measured ones on average, but the seven deeper than 0.1 eV were 0.4 off and the worst 1.4; formation energies were 0.5 eV off for Schottky and Frenkel pairs, nearly all in halides, and a like calculation of neutral oxygen vacancies was 0.8 eV off. All those tests but the oxygen vacancies' had VASP's energies for the supercells, and not our DFT code's. The cells weren't relaxed again in our DFT code, which would usually change the energies only slightly. A capture's relaxation and emission peak are more sensitive to that."}, "notes": ["The remaining notes are on the crystal's structure and ground state.", "The gap in r²SCAN is typically 20 to 30% too narrow, by our tests."], "caution": "Some of these results are doubtful; see the notes after them.", "values": {"host_band_gap_eV": 1.73, "stable_charges": [0, -1], "transition_levels": [{"charges": "0/-1", "above_valence_band_eV": 0.65, "below_conduction_band_eV": 1.08}], "formation_energy_with_fermi_level_at_valence_band_top_eV": {"+1": 0.83, "0": 0.68, "-1": 1.33}, "formation_energy_with_fermi_level_in_mid_gap_eV": 0.47, "growth_for_these_energies": {"favours_the_defect": "most", "chemical_potentials_from_elements_at_0_K_eV": {"In": 0.0, "Sn": 0.0}, "in_equilibrium_with": ["the phases into which the crystal would decompose, in its place", "elemental In", "elemental Sn"]}, "unpaired_electrons": {"0": 1, "-1": 0}, "capture_of_a_carrier": {"charge_before": 0, "captures": "electron", "zero_phonon_line_eV": 1.08, "relaxation_energy_eV": 0.41, "mean_phonon_energy_meV": 42, "huang_rhys_factor": 9.7, "classical_barrier_to_nonradiative_capture_eV": 0.28, "emission_peak_if_radiative_eV": 0.67, "emission_width_at_300_K_eV": 0.38}}, "structure": {"cell": {"a": 5.69, "b": 10.822, "c": 8.15, "beta": 90.79}, "sites": [["Ba", "4e", 0, 0.0126, 0.25], ["Sn", "8f", 0.0063, 0.3238, 0.5065], ["O", "4e", 0, 0.6283, 0.25], ["O", "8f", 0.1341, 0.1419, 0.5191]], "relaxed_in": "r²SCAN", "starting_structure": "a calculated one from the Open Quantum Materials Database"}, "ground_state": {"method": "r²SCAN", "program": "our DFT code", "energy_above_hull_meV_per_atom": 83, "magnetic_order": "none"}, "notes_on_the_results": {"notes": ["Charges from +1 to −1 were calculated, in a supercell of 48 atoms whose images lie 10.2 Å apart. There, at one mean-value k-point, away from Γ, VASP relaxed ten defect structures with PBEsol, and then, with r²SCAN, the best at each charge that the defect held. A relaxation stops, often at its first step in the second functional, once it is predicted to gain under 4 meV more in the first or 8 meV in the second, and that gain is counted. One that runs out of steps may have up to 50 meV left. The size correction (after Kumagai and Oba) uses a static permittivity of 11 to 32 by axis. Of two sites it is on the one that is lowest at a charge of −1, by 0.03 eV in PBEsol. Its other charges were started only there, and on another site its levels may differ.", "Aligned by the mean electrostatic potential, HSE06's valence-band top lies 0.21 eV below r²SCAN's, and its conduction-band bottom 0.16 eV above r²SCAN's, whose gap is 1.36 eV with the supercell's settings. These values leave out spin–orbit coupling, which hardly changes the ground state's gap. Unless it is said below, a deep level stays put while those edges move, so its depth changes by that edge's shift.", "The formation energies and levels are from single points in our DFT code with r²SCAN, at the same k-point, on the structures that VASP relaxed: the perfect cell's and the defect's at charges of +1, 0 and −1. The elements' energies are our DFT code's too, as the chemical potentials are. The structures, the spins, the orbitals that decide which states count and the relaxation that follows a capture are VASP's. So are r²SCAN's own gap and band edges above.", "No positive state was found to be stable in the gap (though the crossing (+1/0) lies only 0.15 eV inside the valence band).", "At a charge of −1, it has 3 O at 2.23 to 2.26 Å, where Sn had 3 O at 2.05 to 2.10 Å. At a charge of 0, with one unpaired electron, it has 3 O at 2.12 to 2.16 Å, where Sn had 3 O at 2.05 to 2.10 Å.", "These energies put the crystal 83 meV per atom above its competing phases of other formulas, so it is taken as level with them, which narrows the chemical potentials' range or fixes them.", "At a charge of 0 the defect can capture an electron from the conduction-band bottom, which frees 1.08 eV. The atoms then move, by 3.4 amu^½ Å in mass-weighted distance, and give 0.41 eV to phonons, so the emission peaks at 0.67 eV. Of that relaxation, 0.20 eV is the correction for the cell's size, mostly for the ions' polarisation beyond it. The motion and its forces are only those within the cell. By the forces that set off that motion, the phonons' mean energy is 42 meV, and so the Huang–Rhys factor is 9.7. That makes the band 0.31 eV wide at half its height in the cold, and 0.38 eV at 300 K. The two states' parabolas cross 0.28 eV up, which is the classical barrier to capture without light. Any error in HSE06's gap passes into these energies. Stiff modes rule the phonons' mean energy, so the Huang–Rhys factor is a lower bound. In our tests in GaN, this method's emission peaks were 0.15 to 0.9 eV too low.", "O₂ is taken as no richer than at 1000 K and 1 bar, and all else is at 0 K. With the Fermi level less than 0.40 eV below the conduction-band bottom its energy is below zero, so it would form until it had pushed the Fermi level back. No growth is in equilibrium with so unstable a crystal. Its own atoms' chemical potentials are on average 0.08 eV higher than those that are used, and one element's may be many times that, which would shift the formation energies, but not the levels.", "At a charge of +1, where it isn't stable, the last carriers may be the band's own, which only so small a cell holds near the defect. Only the nearest neighbours are listed, so longer bonds may be left out.", "The remaining notes are on the crystal's structure and ground state.", "The crystal's relaxation began in space group P-1 with 12 atoms in the primitive cell, and ended within 0.03 Å of the higher symmetry of space group C2/c."]}, "run_times": {"this_property": ["Our DFT code, r²SCAN single point (12 atoms, 48 k-points): 12 s on 4 vCPUs (AMD EPYC).", "Our DFT code, r²SCAN single point (12 atoms, 168 k-points): 12 s on 16 vCPUs (AMD EPYC).", "Our DFT code, HSE06 single point with band energies (12 atoms, 75 k-points, bands at 6 k-points): 6.8 min on 16 vCPUs (AMD EPYC).", "Our DFT code, r²SCAN single point with band energies (12 atoms, 80 k-points, bands at 4 k-points): 19 s on 4 vCPUs (AMD EPYC).", "Our DFT code, r²SCAN DFPT Γ-point phonons, permittivity and Born charges with their ground state (12 atoms, 75 k-points, further k-points of its own for the field's response): 69 s on 16 vCPUs (AMD EPYC).", "Our DFT code, r²SCAN DFPT Γ-point phonons with their ground state (12 atoms, 252 k-points): 1.8 min on 16 vCPUs (AMD EPYC).", "pydefect, finite-size charge corrections, 12 runs: 2 s each on 4 vCPUs (AMD EPYC), summing to 24 s.", "Our DFT code, r²SCAN single point, 4 runs (48 atoms, 1 k-point): from 17 s (charged cell) to 43 s (spin-polarised) on 4 vCPUs (Intel Xeon), summing to 1.9 min.", "Its runs, timed or not, include those on the perfect crystal, and any on an element, but not those behind its hull of competing phases."]}}